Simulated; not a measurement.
{"formula": "SmAlO3", "space_group": "Pnma", "property": "formation and cohesive energy", "units": {"formation energy": "eV per atom"}, "notes": ["The measured volume is a single paper's, mostly at room temperature, and other papers' can differ from it by 1 or 2%.", "These energies are for 0 K, without zero-point motion, and without spin–orbit coupling unless their method names it.", "The starting structure is a measured one from the Crystallography Open Database, with 20 atoms in the primitive cell.", "Our PAW files hold the 4f electrons of Sm in the core, as those of a trivalent ion, so its 4f moments and levels are left out unless a method treats that shell by name.", "A method without structure_from relaxed the crystal itself. Its time sums all of its runs on this crystal, with any search of magnetic orders. A method with structure_from starts from that ground state, whose runs its time leaves out, and so does one with relaxed_again_from, which then relaxes the crystal by its own method. Runs on elements and free atoms, which many crystals share, are mostly left out too. Machines differ, so like runs' times can differ severalfold. K-points are counted before symmetry."], "calculated": {"the local density approximation": [{"method": "LDA", "program": "our DFT code", "notes": ["Its PAW files were made for PBE, and in tests two programs' LDA formation energies typically differed by 0.01 eV per atom, and by 0.02 in oxides."], "values": {"formation energy": -3.692}, "volume_above_measured_percent": -3.5, "vCPU_hours": 0.084, "longest_run": "Our DFT code, LDA single point with band energies (20 atoms, 54 k-points, bands at 80 k-points): 19 s on 4 vCPUs (Intel Xeon)"}], "GGAs": [{"method": "BLYP", "program": "our DFT code", "values": {"formation energy": -3.384}, "volume_above_measured_percent": 5.8, "vCPU_hours": 0.076, "longest_run": "Our DFT code, BLYP relaxation (20 atoms, 54 k-points, 7 steps): 24 s on 4 vCPUs (AMD EPYC)"}, {"method": "PBE", "program": "our DFT code", "values": {"formation energy": -3.248}, "volume_above_measured_percent": 2.8, "vCPU_hours": 0.067, "longest_run": "Our DFT code, PBE relaxation (20 atoms, 54 k-points, 6 steps): 15 s on 4 vCPUs (AMD EPYC)"}, {"method": "PBEsol", "program": "our DFT code", "values": {"formation energy": -3.379}, "volume_above_measured_percent": -0.6, "vCPU_hours": 0.081, "longest_run": "Our DFT code, PBEsol relaxation (20 atoms, 54 k-points, 6 steps): 28 s on 4 vCPUs (Intel Xeon)"}, {"method": "revPBE", "program": "our DFT code", "values": {"formation energy": -3.068}, "volume_above_measured_percent": 4.8, "vCPU_hours": 0.096, "longest_run": "Our DFT code, revPBE relaxation (20 atoms, 54 k-points, 8 steps): 41 s on 4 vCPUs (Intel Xeon)"}, {"method": "RPBE", "program": "our DFT code", "values": {"formation energy": -3.045}, "volume_above_measured_percent": 5.5, "vCPU_hours": 0.07, "longest_run": "Our DFT code, RPBE relaxation (20 atoms, 54 k-points, 7 steps): 22 s on 4 vCPUs (AMD EPYC)"}], "GGAs with dispersion forces": [{"method": "BEEF-vdW", "program": "VASP 6.6.1", "values": {"formation energy": -3.301}, "volume_above_measured_percent": 3.3}, {"method": "optB86b-vdW", "program": "VASP 6.6.1", "values": {"formation energy": -3.522}, "volume_above_measured_percent": 0.7}, {"method": "optB88-vdW", "program": "VASP 6.6.1", "values": {"formation energy": -3.61}, "volume_above_measured_percent": 1.6}, {"method": "PBE+D3", "program": "our DFT code", "values": {"formation energy": -3.364}, "volume_above_measured_percent": 0.5, "vCPU_hours": 0.071, "longest_run": "Our DFT code, PBE+D3 relaxation (20 atoms, 54 k-points, 7 steps): 20 s on 4 vCPUs (AMD EPYC)"}, {"method": "rev-vdW-DF2", "program": "VASP 6.6.1", "values": {"formation energy": -3.505}, "volume_above_measured_percent": 0.8}, {"method": "revPBE+D3", "program": "our DFT code", "values": {"formation energy": -3.292}, "volume_above_measured_percent": 0.4, "vCPU_hours": 0.073, "longest_run": "Our DFT code, revPBE+D3 relaxation (20 atoms, 54 k-points, 7 steps): 21 s on 4 vCPUs (AMD EPYC)"}, {"method": "rVV10", "program": "VASP 6.6.1", "values": {"formation energy": -3.483}, "volume_above_measured_percent": 3.9}, {"method": "vdW-DF-cx", "program": "VASP 6.6.1", "values": {"formation energy": -3.475}, "volume_above_measured_percent": 0.0}, {"method": "vdW-DF2", "program": "VASP 6.6.1", "values": {"formation energy": -3.596}, "volume_above_measured_percent": 7.3}, {"method": "vdW-DF3-opt2", "program": "VASP 6.6.1", "values": {"formation energy": -3.546}, "volume_above_measured_percent": 0.4}], "meta-GGAs": [{"method": "LAK", "program": "VASP 6.6.1", "values": {"formation energy": -3.553}, "volume_above_measured_percent": 1.8}, {"method": "MS2", "program": "VASP 6.6.1", "values": {"formation energy": -3.406}, "volume_above_measured_percent": -1.0}, {"method": "revTPSS", "program": "VASP 6.6.1", "notes": ["In our tests this functional took one or more elements, which it isn't run on, to energies that seem too low by over 0.1 eV per atom. A compound could do the same."], "values": {"formation energy": -3.377}, "volume_above_measured_percent": 0.2}, {"method": "r²SCAN", "program": "our DFT code", "values": {}, "volume_above_measured_percent": -0.2, "vCPU_hours": 0.18, "longest_run": "Our DFT code, r²SCAN single point (20 atoms, 54 k-points, spin-polarised): 19 s on 4 vCPUs (AMD EPYC)"}, {"method": "r²SCAN", "program": "VASP 6.6.1", "values": {}, "volume_above_measured_percent": -0.2}, {"method": "r²SCAN+D3", "program": "our DFT code", "values": {}, "volume_above_measured_percent": -1.2, "vCPU_hours": 0.24, "longest_run": "Our DFT code, r²SCAN+D3 relaxation (20 atoms, 54 k-points, 7 steps): 34 s on 16 vCPUs (AMD EPYC)"}, {"method": "r²SCAN+D4", "program": "our DFT code", "values": {}, "volume_above_measured_percent": -0.9, "vCPU_hours": 0.12, "longest_run": "Our DFT code, r²SCAN+D4 single point (20 atoms, 54 k-points, spin-polarised): 17 s on 4 vCPUs (AMD EPYC)"}, {"method": "r²SCAN+rVV10", "program": "our DFT code", "values": {}, "volume_above_measured_percent": -1.0, "vCPU_hours": 0.18, "longest_run": "Our DFT code, r²SCAN+rVV10 single point (20 atoms, 54 k-points, spin-polarised): 38 s on 4 vCPUs (Intel Xeon)"}, {"method": "SCAN", "program": "VASP 6.6.1", "values": {"formation energy": -3.645}, "volume_above_measured_percent": -0.8}], "hybrid functionals": [{"method": "B3LYP", "program": "our DFT code", "values": {"formation energy": -3.593}, "volume_above_measured_percent": 2.4, "vCPU_hours": 0.77, "longest_run": "Our DFT code, B3LYP relaxation (20 atoms, 3×3×3 k-mesh, 7 steps): 1.9 min on 16 vCPUs (AMD EPYC)"}, {"method": "HSE06", "program": "our DFT code", "values": {}, "volume_above_measured_percent": -0.4, "vCPU_hours": 0.86, "longest_run": "Our DFT code, HSE06 relaxation (20 atoms, 3×3×3 k-mesh, 7 steps): 1.8 min on 16 vCPUs (AMD EPYC)"}, {"method": "HSE06+D3", "program": "our DFT code", "values": {"formation energy": -3.564}, "volume_above_measured_percent": -3.2, "vCPU_hours": 0.98, "longest_run": "Our DFT code, HSE06+D3 relaxation (20 atoms, 3×3×3 k-mesh, 6 steps): 2.3 min on 16 vCPUs (Intel Xeon)"}, {"method": "HSEsol", "program": "our DFT code", "values": {"formation energy": -3.552}, "volume_above_measured_percent": -2.6, "vCPU_hours": 0.95, "longest_run": "Our DFT code, HSEsol relaxation (20 atoms, 3×3×3 k-mesh, 6 steps): 2.4 min on 16 vCPUs (AMD EPYC)"}, {"method": "PBE0", "program": "our DFT code", "values": {}, "volume_above_measured_percent": -0.4, "vCPU_hours": 0.85, "longest_run": "Our DFT code, PBE0 relaxation (20 atoms, 3×3×3 k-mesh, 7 steps): 1.9 min on 16 vCPUs (AMD EPYC)"}, {"method": "r²SCAN0", "program": "our DFT code", "values": {}, "volume_above_measured_percent": -1.9, "vCPU_hours": 0.86, "longest_run": "Our DFT code, r²SCAN0 relaxation (20 atoms, 3×3×3 k-mesh, 6 steps): 2.1 min on 16 vCPUs (AMD EPYC)"}, {"method": "r²SCANh", "program": "our DFT code", "values": {}, "volume_above_measured_percent": -0.9, "vCPU_hours": 1.0, "longest_run": "Our DFT code, r²SCANh relaxation (20 atoms, 3×3×3 k-mesh, 7 steps): 2.4 min on 16 vCPUs (AMD EPYC)"}]}, "without_a_value": [{"methods": ["AM05 in VASP"], "why": "It ran, and gave no value of this that we count. Its report says: Elemental O couldn't be calculated in AM05, so there is no formation energy."}, {"methods": ["OFR2 in VASP"], "why": "Our set-up doesn't run it."}]}